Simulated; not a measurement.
{"formula": "Sr2NCl", "space_group": "R-3m", "property": "infrared spectrum", "method": {"name": "r²SCAN, from the harmonic vibrations at Γ and the Born charges", "program": "dft", "known_error": "In our tests of r²SCAN on 200 measured infrared and Raman lines of 41 crystals, half of the frequencies were within 1.6% and nine in ten within 7%, soft ones worst, but no intensity was compared with a measurement."}, "notes": ["By symmetry, the optical modes are A1g + Eg, seen in Raman spectra alone; and 2A2u + 2Eu, seen in infrared spectra alone.", "Only a few kinds of bond are examined in naming a mode's motion, so it may also stretch others.", "The lines are at their harmonic, transverse frequencies. Stability away from Γ wasn't calculated. Intensities are areas, averaged over directions and for a mole of the formula as it's written. A relative one has the largest as 100, and is null where symmetry forbids the line. Brackets give the direction of the field that is absorbed. Only the main shares of the kinetic energy are given.", "The remaining notes are on the crystal's structure and ground state.", "The gap in r²SCAN is typically 20 to 30% too narrow, by our tests."], "structure": {"cell": {"a": 3.889, "c": 21.106}, "sites": [["Sr", "6c", 0, 0, 0.2698], ["N", "3a", 0, 0, 0], ["Cl", "3b", 0, 0, 0.5]], "relaxed_in": "r²SCAN", "starting_structure": "a measured one from the Crystallography Open Database"}, "values": {"infrared_active_lines": 4, "strongest_line_cm-1": 255, "its_intensity_km_per_mol": 1759, "total_intensity_km_per_mol": 2461, "highest_polar_longitudinal_frequency_cm-1": 452, "lines": [{"frequency_cm-1": 108, "symmetry": "Eg", "relative_intensity": null, "raman_active": true, "kinetic_energy": "Sr 100%"}, {"frequency_cm-1": 114, "symmetry": "Eu (⊥ c)", "relative_intensity": 12, "raman_active": false, "kinetic_energy": "Cl 83%, Sr 17%"}, {"frequency_cm-1": 166, "symmetry": "A2u (∥ c)", "relative_intensity": 11, "raman_active": false, "kinetic_energy": "Cl 82%, Sr 18%"}, {"frequency_cm-1": 204, "symmetry": "A1g", "relative_intensity": null, "raman_active": true, "kinetic_energy": "Sr 100%"}, {"frequency_cm-1": 255, "symmetry": "Eu (⊥ c)", "relative_intensity": 100, "raman_active": false, "kinetic_energy": "N 94%", "motion": "stretches Sr–N"}, {"frequency_cm-1": 393, "symmetry": "A2u (∥ c)", "relative_intensity": 18, "raman_active": false, "kinetic_energy": "N 93%", "motion": "stretches Sr–N"}]}, "ground_state": {"method": "r²SCAN", "program": "dft", "energy_above_hull_meV_per_atom": 0, "magnetic_order": "none"}, "notes_on_the_results": {"notes": ["The Born charges, as means over directions and each element's atoms, are 2.22 for Sr, −2.99 for N and −1.45 for Cl. A line's dipole needn't follow from the mean Born charges, since their principal values run from −3.42 to −2.14 for N and from −1.83 to −1.26 for Cl."]}, "run_times": {"this_property": ["r²SCAN DFPT Γ-point phonons, permittivity and Born charges with their ground state (4 atoms, 196 k-points, further k-points of its own for the field's response): 19 s on 4 vCPUs (AMD EPYC)."]}}